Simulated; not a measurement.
{"series": "Ions by the loss of L from CoCl2L (L neutral), in the gas", "what_changes": "the ligand L", "about": "These values are gathered from the members' own records, and the series may have further members that aren't given here. A pair of members is compared in the methods that have both. The methods disagree on it if two put it in opposite orders, each by more than any stated margin, and it's otherwise too close to tell if one is within that margin. Signs are counted likewise. A percentage is null where the mean size is within the margin. Agreement between methods doesn't show that they're right.", "quantities": [{"quantity": "the threshold at 0 K of dissociative ionisation, in eV", "methods_and_checks": ["A threshold is the least energy that an electron has to bring for the parts at rest, with no barrier or resonance calculated, and a negative one means that the step gives out energy. Single points in PySCF, in a triple-zeta basis with diffuse functions (quadruple zeta for CCSD(T)), on ωB97X-D3(BJ) structures, with a shared spin–orbit shift and, unless the value is vertical, zero-point energy. A member may never have been made. Each ion has the lowest form that any start reached. Other isomers weren't searched for, and may lie lower. The check that follows covers only the members that are marked as within it. On 16 measured thresholds of dissociative ionisation (of halomethanes, three hydrides and three carbonyls), ωB97M-V is off by a mean of 0.25 eV (2.1%), which passes the limit of 3% that was set beforehand, as do its trends."], "members": [{"member": "e⁻ + CoCl2(C2H4) → CoCl2⁺ + C2H4 + 2 e⁻ (L = C2H4, ethylene)", "ωB97M-V": 11.35, "PBE0-D3(BJ)": 10.99, "r²SCAN-D4": 10.62, "B2GP-PLYP-D3(BJ)": 11.16, "CCSD(T)": 11.19}, {"member": "e⁻ + CoCl2(PH3) → CoCl2⁺ + PH3 + 2 e⁻ (L = PH3, phosphine)", "ωB97M-V": 11.45, "PBE0-D3(BJ)": 11.15, "r²SCAN-D4": 10.75, "B2GP-PLYP-D3(BJ)": 11.32, "CCSD(T)": 11.28}, {"member": "e⁻ + CoCl2(PMe3) → CoCl2⁺ + PMe3 + 2 e⁻ (L = PMe3, trimethylphosphine)", "ωB97M-V": 12.12, "PBE0-D3(BJ)": 11.83, "r²SCAN-D4": 11.44, "B2GP-PLYP-D3(BJ)": 11.99}, {"member": "e⁻ + CoCl2(AsH3) → CoCl2⁺ + AsH3 + 2 e⁻ (L = AsH3, arsine)", "ωB97M-V": 11.32, "PBE0-D3(BJ)": 10.99, "r²SCAN-D4": 10.55, "B2GP-PLYP-D3(BJ)": 11.19, "CCSD(T)": 11.13}, {"member": "e⁻ + CoCl2(NH3) → CoCl2⁺ + NH3 + 2 e⁻ (L = NH3, ammine)", "ωB97M-V": 11.89, "PBE0-D3(BJ)": 11.51, "r²SCAN-D4": 11.06, "B2GP-PLYP-D3(BJ)": 11.72, "CCSD(T)": 11.75}, {"member": "e⁻ + CoCl2(NHMe2) → CoCl2⁺ + HNMe2 + 2 e⁻ (L = NHMe2, dimethylamine)", "ωB97M-V": 12.12, "PBE0-D3(BJ)": 11.72, "r²SCAN-D4": 11.29, "B2GP-PLYP-D3(BJ)": 11.98, "CCSD(T)": 12.07}, {"member": "e⁻ + CoCl2(NMe3) → CoCl2⁺ + NMe3 + 2 e⁻ (L = NMe3, trimethylamine)", "ωB97M-V": 12.12, "PBE0-D3(BJ)": 11.69, "r²SCAN-D4": 11.29, "B2GP-PLYP-D3(BJ)": 11.99}, {"member": "e⁻ + CoCl2(py) → CoCl2⁺ + pyridine + 2 e⁻ (L = py, pyridine)", "ωB97M-V": 12.12, "PBE0-D3(BJ)": 11.73, "r²SCAN-D4": 11.29, "B2GP-PLYP-D3(BJ)": 12.0}, {"member": "e⁻ + CoCl2(NCMe) → CoCl2⁺ + MeCN + 2 e⁻ (L = NCMe, acetonitrile)", "ωB97M-V": 11.67, "PBE0-D3(BJ)": 11.3, "r²SCAN-D4": 10.89, "B2GP-PLYP-D3(BJ)": 11.54, "CCSD(T)": 11.54}, {"member": "e⁻ + CoCl2(tmeda) → CoCl2⁺ + tmeda + 2 e⁻ (L = tmeda, tetramethylethylenediamine)", "ωB97M-V": 13.09, "PBE0-D3(BJ)": 12.64, "r²SCAN-D4": 12.19, "B2GP-PLYP-D3(BJ)": 13.03}, {"member": "e⁻ + CoCl2(OH2) → CoCl2⁺ + H2O + 2 e⁻ (L = OH2, aqua)", "ωB97M-V": 11.52, "PBE0-D3(BJ)": 11.08, "r²SCAN-D4": 10.64, "B2GP-PLYP-D3(BJ)": 11.33, "CCSD(T)": 11.33}, {"member": "e⁻ + CoCl2(OMe2) → CoCl2⁺ + Me2O + 2 e⁻ (L = OMe2, dimethyl ether)", "ωB97M-V": 11.7, "PBE0-D3(BJ)": 11.24, "r²SCAN-D4": 10.79, "B2GP-PLYP-D3(BJ)": 11.56, "CCSD(T)": 11.6}, {"member": "e⁻ + CoCl2(thf) → CoCl2⁺ + THF + 2 e⁻ (L = thf, tetrahydrofuran)", "ωB97M-V": 11.83, "PBE0-D3(BJ)": 11.38, "r²SCAN-D4": 10.94, "B2GP-PLYP-D3(BJ)": 11.7}, {"member": "e⁻ + CoCl2(SMe2) → CoCl2⁺ + Me2S + 2 e⁻ (L = SMe2, dimethyl sulfide)", "ωB97M-V": 11.79, "PBE0-D3(BJ)": 11.45, "r²SCAN-D4": 11.05, "B2GP-PLYP-D3(BJ)": 11.64, "CCSD(T)": 11.62}], "agreement": {"margin": 0.05, "all methods": {"on_each_member's_sign": {"agree": 14, "disagree": 0}, "on_each_pair's_order": {"agree": 75, "disagree": 3, "too_close_to_tell": 13}}, "PBE0-D3(BJ) against ωB97M-V": {"on_each_member's_sign": {"agree": 14, "disagree": 0}, "on_each_pair's_order": {"agree": 81, "disagree": 1, "too_close_to_tell": 9}, "mean_difference": -0.385, "mean_absolute_difference_as_percent_of_the_mean_size": 3.2, "mean_absolute_difference_in_changes_between_members_as_percent_of_their_mean_size": 13.7}, "r²SCAN-D4 against ωB97M-V": {"on_each_member's_sign": {"agree": 14, "disagree": 0}, "on_each_pair's_order": {"agree": 77, "disagree": 1, "too_close_to_tell": 13}, "mean_difference": -0.807, "mean_absolute_difference_as_percent_of_the_mean_size": 6.8, "mean_absolute_difference_in_changes_between_members_as_percent_of_their_mean_size": 18.1}, "B2GP-PLYP-D3(BJ) against ωB97M-V": {"on_each_member's_sign": {"agree": 14, "disagree": 0}, "on_each_pair's_order": {"agree": 80, "disagree": 0, "too_close_to_tell": 11}, "mean_difference": -0.139, "mean_absolute_difference_as_percent_of_the_mean_size": 1.2, "mean_absolute_difference_in_changes_between_members_as_percent_of_their_mean_size": 6.8}, "CCSD(T) against ωB97M-V": {"on_each_member's_sign": {"agree": 9, "disagree": 0}, "on_each_pair's_order": {"agree": 32, "disagree": 0, "too_close_to_tell": 4}, "mean_difference": -0.144, "mean_absolute_difference_as_percent_of_the_mean_size": 1.2, "mean_absolute_difference_in_changes_between_members_as_percent_of_their_mean_size": 16.5}}}, {"quantity": "the threshold at 0 K of dissociative attachment, with the electron on what remains, in eV", "methods_and_checks": ["A threshold is the least energy that an electron has to bring for the parts at rest, with no barrier or resonance calculated, and a negative one means that the step gives out energy. Single points in PySCF, in a triple-zeta basis with diffuse functions (quadruple zeta for CCSD(T)), on ωB97X-D3(BJ) structures, with a shared spin–orbit shift and, unless the value is vertical, zero-point energy. A member may never have been made. Each ion has the lowest form that any start reached. Other isomers weren't searched for, and may lie lower. Thresholds of attachment aren't checked against measurements."], "members": [{"member": "e⁻ + CoCl2(C2H4) → CoCl2⁻ + C2H4 (L = C2H4, ethylene)", "note": "In the reference determinant of B2GP-PLYP-D3(BJ), CoCl2⁻ is a mixture of spins (⟨S²⟩ is 2.17, against 2.00 for a pure triplet), which makes B2GP-PLYP-D3(BJ) less sure.", "ωB97M-V": -2.0, "PBE0-D3(BJ)": -1.82, "r²SCAN-D4": -1.86, "B2GP-PLYP-D3(BJ)": -2.16, "CCSD(T)": -1.9}, {"member": "e⁻ + CoCl2(PH3) → CoCl2⁻ + PH3 (L = PH3, phosphine)", "note": "In the reference determinant of B2GP-PLYP-D3(BJ), CoCl2⁻ is a mixture of spins (⟨S²⟩ is 2.17, against 2.00 for a pure triplet), which makes B2GP-PLYP-D3(BJ) less sure.", "ωB97M-V": -1.9, "PBE0-D3(BJ)": -1.67, "r²SCAN-D4": -1.73, "B2GP-PLYP-D3(BJ)": -2.0, "CCSD(T)": -1.82}, {"member": "e⁻ + CoCl2(PMe3) → CoCl2⁻ + PMe3 (L = PMe3, trimethylphosphine)", "note": "In the reference determinant of B2GP-PLYP-D3(BJ), CoCl2⁻ is a mixture of spins (⟨S²⟩ is 2.17, against 2.00 for a pure triplet), which makes B2GP-PLYP-D3(BJ) less sure.", "ωB97M-V": -1.24, "PBE0-D3(BJ)": -0.98, "r²SCAN-D4": -1.04, "B2GP-PLYP-D3(BJ)": -1.33}, {"member": "e⁻ + CoCl2(AsH3) → CoCl2⁻ + AsH3 (L = AsH3, arsine)", "note": "In the reference determinant of B2GP-PLYP-D3(BJ), CoCl2⁻ is a mixture of spins (⟨S²⟩ is 2.17, against 2.00 for a pure triplet), which makes B2GP-PLYP-D3(BJ) less sure.", "ωB97M-V": -2.04, "PBE0-D3(BJ)": -1.82, "r²SCAN-D4": -1.93, "B2GP-PLYP-D3(BJ)": -2.13, "CCSD(T)": -1.96}, {"member": "e⁻ + CoCl2(NH3) → CoCl2⁻ + NH3 (L = NH3, ammine)", "note": "In the reference determinant of B2GP-PLYP-D3(BJ), CoCl2⁻ is a mixture of spins (⟨S²⟩ is 2.17, against 2.00 for a pure triplet), which makes B2GP-PLYP-D3(BJ) less sure.", "ωB97M-V": -1.46, "PBE0-D3(BJ)": -1.31, "r²SCAN-D4": -1.43, "B2GP-PLYP-D3(BJ)": -1.6, "CCSD(T)": -1.35}, {"member": "e⁻ + CoCl2(NHMe2) → CoCl2⁻ + HNMe2 (L = NHMe2, dimethylamine)", "note": "In the reference determinant of B2GP-PLYP-D3(BJ), CoCl2⁻ is a mixture of spins (⟨S²⟩ is 2.17, against 2.00 for a pure triplet), which makes B2GP-PLYP-D3(BJ) less sure.", "ωB97M-V": -1.24, "PBE0-D3(BJ)": -1.1, "r²SCAN-D4": -1.19, "B2GP-PLYP-D3(BJ)": -1.34, "CCSD(T)": -1.02}, {"member": "e⁻ + CoCl2(NMe3) → CoCl2⁻ + NMe3 (L = NMe3, trimethylamine)", "note": "In the reference determinant of B2GP-PLYP-D3(BJ), CoCl2⁻ is a mixture of spins (⟨S²⟩ is 2.17, against 2.00 for a pure triplet), which makes B2GP-PLYP-D3(BJ) less sure.", "ωB97M-V": -1.23, "PBE0-D3(BJ)": -1.12, "r²SCAN-D4": -1.2, "B2GP-PLYP-D3(BJ)": -1.32}, {"member": "e⁻ + CoCl2(py) → CoCl2⁻ + pyridine (L = py, pyridine)", "note": "In the reference determinant of B2GP-PLYP-D3(BJ), CoCl2⁻ is a mixture of spins (⟨S²⟩ is 2.17, against 2.00 for a pure triplet), which makes B2GP-PLYP-D3(BJ) less sure.", "ωB97M-V": -1.24, "PBE0-D3(BJ)": -1.09, "r²SCAN-D4": -1.19, "B2GP-PLYP-D3(BJ)": -1.32}, {"member": "e⁻ + CoCl2(NCMe) → CoCl2⁻ + MeCN (L = NCMe, acetonitrile)", "note": "In the reference determinant of B2GP-PLYP-D3(BJ), CoCl2⁻ is a mixture of spins (⟨S²⟩ is 2.17, against 2.00 for a pure triplet), which makes B2GP-PLYP-D3(BJ) less sure.", "ωB97M-V": -1.68, "PBE0-D3(BJ)": -1.51, "r²SCAN-D4": -1.6, "B2GP-PLYP-D3(BJ)": -1.78, "CCSD(T)": -1.55}, {"member": "e⁻ + CoCl2(tmeda) → CoCl2⁻ + tmeda (L = tmeda, tetramethylethylenediamine)", "note": "In the reference determinant of B2GP-PLYP-D3(BJ), CoCl2⁻ is a mixture of spins (⟨S²⟩ is 2.17, against 2.00 for a pure triplet), which makes B2GP-PLYP-D3(BJ) less sure.", "ωB97M-V": -0.26, "PBE0-D3(BJ)": -0.17, "r²SCAN-D4": -0.29, "B2GP-PLYP-D3(BJ)": -0.29}, {"member": "e⁻ + CoCl2(OH2) → CoCl2⁻ + H2O (L = OH2, aqua)", "note": "In the reference determinant of B2GP-PLYP-D3(BJ), CoCl2⁻ is a mixture of spins (⟨S²⟩ is 2.17, against 2.00 for a pure triplet), which makes B2GP-PLYP-D3(BJ) less sure.", "ωB97M-V": -1.84, "PBE0-D3(BJ)": -1.73, "r²SCAN-D4": -1.85, "B2GP-PLYP-D3(BJ)": -1.99, "CCSD(T)": -1.76}, {"member": "e⁻ + CoCl2(OMe2) → CoCl2⁻ + Me2O (L = OMe2, dimethyl ether)", "note": "In the reference determinant of B2GP-PLYP-D3(BJ), CoCl2⁻ is a mixture of spins (⟨S²⟩ is 2.17, against 2.00 for a pure triplet), which makes B2GP-PLYP-D3(BJ) less sure.", "ωB97M-V": -1.66, "PBE0-D3(BJ)": -1.57, "r²SCAN-D4": -1.69, "B2GP-PLYP-D3(BJ)": -1.76, "CCSD(T)": -1.49}, {"member": "e⁻ + CoCl2(thf) → CoCl2⁻ + THF (L = thf, tetrahydrofuran)", "note": "In the reference determinant of B2GP-PLYP-D3(BJ), CoCl2⁻ is a mixture of spins (⟨S²⟩ is 2.17, against 2.00 for a pure triplet), which makes B2GP-PLYP-D3(BJ) less sure.", "ωB97M-V": -1.53, "PBE0-D3(BJ)": -1.44, "r²SCAN-D4": -1.54, "B2GP-PLYP-D3(BJ)": -1.62}, {"member": "e⁻ + CoCl2(SMe2) → CoCl2⁻ + Me2S (L = SMe2, dimethyl sulfide)", "note": "In the reference determinant of B2GP-PLYP-D3(BJ), CoCl2⁻ is a mixture of spins (⟨S²⟩ is 2.17, against 2.00 for a pure triplet), which makes B2GP-PLYP-D3(BJ) less sure.", "ωB97M-V": -1.56, "PBE0-D3(BJ)": -1.36, "r²SCAN-D4": -1.44, "B2GP-PLYP-D3(BJ)": -1.68, "CCSD(T)": -1.48}], "agreement": {"margin": 0.05, "all methods": {"on_each_member's_sign": {"agree": 14, "disagree": 0}, "on_each_pair's_order": {"agree": 76, "disagree": 3, "too_close_to_tell": 12}}, "PBE0-D3(BJ) against ωB97M-V": {"on_each_member's_sign": {"agree": 14, "disagree": 0}, "on_each_pair's_order": {"agree": 80, "disagree": 1, "too_close_to_tell": 10}, "mean_difference": 0.156, "mean_absolute_difference_as_percent_of_the_mean_size": 10.5, "mean_absolute_difference_in_changes_between_members_as_percent_of_their_mean_size": 13.4}, "r²SCAN-D4 against ωB97M-V": {"on_each_member's_sign": {"agree": 14, "disagree": 0}, "on_each_pair's_order": {"agree": 78, "disagree": 1, "too_close_to_tell": 12}, "mean_difference": 0.0643, "mean_absolute_difference_as_percent_of_the_mean_size": 5.1, "mean_absolute_difference_in_changes_between_members_as_percent_of_their_mean_size": 17.9}, "B2GP-PLYP-D3(BJ) against ωB97M-V": {"on_each_member's_sign": {"agree": 14, "disagree": 0}, "on_each_pair's_order": {"agree": 80, "disagree": 0, "too_close_to_tell": 11}, "mean_difference": -0.103, "mean_absolute_difference_as_percent_of_the_mean_size": 6.9, "mean_absolute_difference_in_changes_between_members_as_percent_of_their_mean_size": 7.2}, "CCSD(T) against ωB97M-V": {"on_each_member's_sign": {"agree": 9, "disagree": 0}, "on_each_pair's_order": {"agree": 33, "disagree": 0, "too_close_to_tell": 3}, "mean_difference": 0.117, "mean_absolute_difference_as_percent_of_the_mean_size": 6.8, "mean_absolute_difference_in_changes_between_members_as_percent_of_their_mean_size": 16.9}}}]}